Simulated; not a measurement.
{"formula": "BaZnH4", "space_group": "I4_1/amd", "property": "spin–orbit splittings at the band edges", "method": {"name": "r²SCAN with spin–orbit coupling", "program": "dft", "known_error": "In our tests on 11 semiconductors with no atom heavier than tellurium, r²SCAN's split-off energies were typically 5% under the measured ones (in Carrier and Wei, arXiv:cond-mat/0403409), while its gaps are usually too narrow, and its spin splittings have had only one test against measurement (Sakano et al., arXiv:1205.3005)."}, "notes": ["The bands, and so the gap, were made self-consistent with spin–orbit coupling, with no atom moved.", "The crystal has an inversion, which with time reversal keeps every level twofold, so no band's spins are split.", "Coordinates of k are in the reciprocal axes of the conventional cell.", "The remaining notes are on the crystal's structure and ground state.", "The gap in r²SCAN is typically 20 to 30% too narrow, by our tests."], "caution": "The crystal's structure or ground state is in some doubt; see the notes after the results.", "structure": {"origin_choice": 2, "cell": {"a": 5.032, "c": 13.236}, "sites": [["Ba", "4a", 0, 0.75, 0.125], ["Zn", "4b", 0, 0.25, 0.375], ["H", "16h", 0, 0.0212, 0.6919]], "relaxed_in": "r²SCAN", "starting_structure": "a calculated one, made by putting other elements into a structure from the Materials Project or the Crystallography Open Database and relaxing it with the learned potential PET-OMat"}, "values": {"r²SCAN_gap_without_the_coupling_eV": 2.36, "r²SCAN_gap_with_the_coupling_eV": 2.36, "valence_top_at": "near k = (0.25, 0.25, 0)", "conduction_bottom_at": "Γ", "valence_spin_splitting_meV": 0, "valence_spin_splitting_coefficient_α_eV_Å": 0, "conduction_spin_splitting_meV": 0, "conduction_spin_splitting_coefficient_α_eV_Å": 0}, "ground_state": {"method": "r²SCAN", "program": "dft", "energy_above_hull_meV_per_atom": 38, "magnetic_order": "none"}, "notes_on_the_results": {"notes": ["Without the coupling, neither edge is a threefold level that lies clear of the other bands, so no split-off energy is given.", "The remaining notes are on the crystal's structure and ground state.", "The crystal lies 38 meV per atom above another structure of this formula, one from Alexandria in space group Pnma."]}, "run_times": {"this_property": ["r²SCAN+SOC single point with band energies (12 atoms, 75 k-points, with a search for the band edges over many further k-points): 22 s on 16 vCPUs (Intel Xeon)."]}}